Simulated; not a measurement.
{"property": "formation energy and charge levels of a defect in a 2D semiconductor or insulator", "host": "monolayer h-BN (honeycomb)", "formula": "BN", "defect": "an adatom of W", "symbol": "W_ad", "series": ["Adatoms on monolayer h-BN, with what is put in changing", "Monolayers with W as an adatom, with the host changing"], "method": "Plane-wave PAW DFT in our DFT code, on a free-standing monolayer that repeats only in its plane, with no symmetry and no vibrations. r²SCAN+rVV10 made 124 rough relaxations in a cell of 50 sites at one k-point, from different sites, remade bonds, random moves and net spins, and from the lowest neutral shapes among 120 relaxations in the learned potential PET-MAD and in another. r²SCAN+rVV10 relaxed the lowest few at each charge in the main cell of 162 sites at Γ, and HSE06, which has no dispersion here, relaxed the lowest few of those, and each charge's shape at the next. r²SCAN+rVV10 also tried HSE06's lowest. rev-vdW-DF2 relaxed only r²SCAN+rVV10's lowest, or failing that HSE06's. Each of these three functionals has its own lattice, which is held. Forces were brought under 0.025 eV/Å. The charges from −2 to +2 were tried. The screened hybrid is a single point on HSE06's structure. It is r²SCAN with a share of exact exchange that follows the sheet's calculated screening, from 18% at short range to 100% at long range. Spin–orbit coupling is only in the values that name it, which are single points with any moment along the normal. Each listed charge's lowest state in the main cell was tested by our DFT code's search for lower electronic states. A charged cell is corrected to a lone defect by our own form of the dielectric-slab correction (after Komsa and others, Phys. Rev. X 4, 031044), with r²SCAN+rVV10's static polarisabilities and the far atoms' potentials.", "lab_check_and_known_error": "This kind missed its lab check for levels, sites and ionisation energies, and passed it for the type of doping. The levels were measured by tunnelling in Mo and W dichalcogenides on substrates, while these sheets are free, and are themselves uncertain by 0.1 to 0.35 eV. With spin–orbit shifts added, HSE06's one-electron levels missed 21 measured depths by 0.30 eV on average (14% of the gap, against a mark of 10%), mostly by being shallower, and ordered 87% of clearly different pairs rightly. Its charge transition levels missed 12 by 0.29 eV (15%), the screened hybrid's by 0.27 (14%), and both ordered only 55% rightly. HSE06 had the measured type of doping in 24 of 26 cases, and the site, shape or spin in 10 of 14, some of them measured on thicker crystals, and two hosts' ionisation energies missed by 3% on average. Before doubtful measurements were set aside those were 25 of 29, 10 of 15 and, for three hosts, 6%. No formation energy was checked against a measurement. In r²SCAN+rVV10, and mostly in Mo and W dichalcogenides, a cell about twice as large moved formation energies and levels by 0.02 eV on average (under 1% of the mean energy or gap), though a shallow carrier's can move by 0.2. In that functional VASP repeated 49 formation energies to 0.02 eV on average (0.7% of their mean size), and 99 levels to under 0.01 eV (0.3% of the gap). In 59 cases from across this kind, a search with three times the starts found an HSE06 state that was over 0.1 eV lower (4% of a typical gap) at 10 of 195 charges, by up to 0.85 eV, though at none in a Mo or W dichalcogenide.", "definitions": "A defect counts as named while its guests stay near their sites and no other atom leaves its own by most of a bond. Other defects of the same atoms, such as swaps, weren't searched in full. Charge transition levels are thermodynamic, between the lowest shapes and spins found at each charge, and include the weakly screened energy of charging a sheet in vacuum. Of the band gaps, only the screened hybrid's and G₀W₀'s have that energy too, so a level just beyond another method's edge (a negative depth) can be inside a free sheet's gap. The screened hybrid's depths can be a few tenths of an eV too large, as its gap is mostly wider than G₀W₀'s and lacks spin–orbit coupling. A substrate or a dielectric would narrow the gap, and make donors and acceptors shallower. A carrier spreads over the cell if its mean weight on the outer half of the atoms is over 60% of that on all. A charge that is only such a carrier isn't counted, and a method that doesn't hold a charge has no value for its levels. A defect that is positive at mid-gap acts as a donor, and one that is negative as an acceptor, while a neutral one may still be a deep trap. There two charges are given where a level lies within 0.1 eV, and a neutral defect's spread carrier counts as given up. The screening length is 2π times the in-plane polarisability. One-electron levels are Kohn–Sham eigenvalues above that method's valence band, aligned by the far atoms with no charge correction. They're among the ten bands on either side of the last filled one, less those that spread over the cell. Without spin or spin–orbit coupling each holds two electrons. HSE06's solid reservoirs have r²SCAN+rVV10's cells, which are scaled to its own minimum unless they hold layers, chains or molecules. In a limit that is rich in one of the host's elements, the monolayer sets the other's, and no further compound is considered. A method in which the monolayer is unstable against its elements has no such limits. Heights count from the bent sheet, and nearest atoms are in Å from the defect's middle, with z along the normal. Moments are Hirshfeld's. A small v is a vacancy.", "notes": ["The bottom of this sheet's conduction band is a weakly bound state near the vacuum level, so depths from it are less sure.", "W_ad(0) is counted, in r²SCAN+rVV10 and the runs that start from it, with another shape. There: One W lies 2.73 Å from the sheet's middle plane, in line with a site of N along the normal, with 1 N at 2.71 Å and 3 B at 3.08 Å.", "At the charge +2, HSE06 didn't hold a further hole at the defect.", "At the charge -2, HSE06 didn't hold a further electron at the defect."], "host_values": {"lattice_constants_Å": {"HSE06": [2.495], "r²SCAN+rVV10": [2.499], "rev-vdW-DF2": [2.509]}, "bonds_in_HSE06_Å": {"B–N": [1.44]}, "band_gap_eV": {"HSE06": 5.67, "screened hybrid": 7.72, "r²SCAN+rVV10": 5.21, "rev-vdW-DF2": 4.36, "r²SCAN+rVV10 with spin–orbit coupling": 5.21, "G₀W₀ from r²SCAN, on HSE06's structure": 7.34}, "valence_band_from_the_vacuum_eV": {"HSE06": -6.57, "screened hybrid": -7.85, "r²SCAN+rVV10": -6.04, "rev-vdW-DF2": -5.97, "r²SCAN+rVV10 with spin–orbit coupling": -6.04}, "static_screening_length_in_r²SCAN+rVV10_Å": 8.6, "formation_energy_eV_per_formula_unit": {"HSE06": -2.67, "r²SCAN+rVV10": -2.69, "rev-vdW-DF2": -2.55}}, "formation_energy_when_neutral_eV": {"caution": "Some of these results are doubtful; see the notes after them.", "from bcc W": {"HSE06": 7.63, "r²SCAN+rVV10": 8.01, "rev-vdW-DF2": 8.38}, "notes_on_the_results": {"caution": ["At the charge 0, r²SCAN+rVV10 has another shape or spin than HSE06, and rev-vdW-DF2 starts from that."]}}, "energy_released_as_the_free_neutral_atom_joins_the_sheet_eV": {"HSE06": 0.03, "r²SCAN+rVV10": 0.34, "rev-vdW-DF2": 0.36}, "charge_with_the_Fermi_level_at_mid_gap": {"HSE06": "0", "screened hybrid": "0", "r²SCAN+rVV10": "0", "rev-vdW-DF2": "0"}, "charges_stable_within_the_gap": {"HSE06": [1, 0, -1], "screened hybrid": [1, 0, -1]}, "charge_transition_levels": [{"transition": "(+1/0)", "caution": "Some of these results are doubtful; see the notes after them.", "from_the_vacuum_eV": {"HSE06": -4.88, "screened hybrid": -4.97, "r²SCAN+rVV10": -4.85, "rev-vdW-DF2": -4.95, "r²SCAN+rVV10 with spin–orbit coupling": -4.84}, "above_the_valence_band_eV": {"HSE06": 1.68, "screened hybrid": 2.88, "r²SCAN+rVV10": 1.2, "rev-vdW-DF2": 1.02, "r²SCAN+rVV10 with spin–orbit coupling": 1.2}, "below_the_conduction_band_eV": {"HSE06": 3.98, "screened hybrid": 4.84, "r²SCAN+rVV10": 4.01, "rev-vdW-DF2": 3.34, "r²SCAN+rVV10 with spin–orbit coupling": 4.01}, "notes_on_the_results": {"caution": ["At the charge 0, r²SCAN+rVV10 has another shape or spin than HSE06, and rev-vdW-DF2 starts from that."]}}, {"transition": "(0/-1)", "caution": "Some of these results are doubtful; see the notes after them.", "from_the_vacuum_eV": {"HSE06": -1.5, "screened hybrid": -1.35, "r²SCAN+rVV10": -1.51, "rev-vdW-DF2": -2.17, "r²SCAN+rVV10 with spin–orbit coupling": -1.51}, "above_the_valence_band_eV": {"HSE06": 5.07, "screened hybrid": 6.5, "r²SCAN+rVV10": 4.53, "rev-vdW-DF2": 3.8, "r²SCAN+rVV10 with spin–orbit coupling": 4.53}, "below_the_conduction_band_eV": {"HSE06": 0.6, "screened hybrid": 1.22, "r²SCAN+rVV10": 0.67, "rev-vdW-DF2": 0.56, "r²SCAN+rVV10 with spin–orbit coupling": 0.68}, "notes_on_the_results": {"caution": ["At the charge 0, r²SCAN+rVV10 has another shape or spin than HSE06, and rev-vdW-DF2 starts from that."]}}], "agreement_of_the_methods": "HSE06, r²SCAN+rVV10 and rev-vdW-DF2 agree on the sign of the formation energy from the elements, and span 0.75 eV, or 9% of the largest. HSE06, screened hybrid, r²SCAN+rVV10 and rev-vdW-DF2 agree on its charge at mid-gap. From the vacuum, the 4 functionals' (+1/0) levels span 0.12 eV, or 2% of HSE06's gap. From the vacuum, the 4 functionals' (0/-1) levels span 0.82 eV, or 14% of HSE06's gap.", "states": [{"charge": 1, "method": "HSE06", "net_spin_μB": 5, "structure": "One W lies 2.33 Å from the sheet's middle plane, in line with a site of N along the normal, with 1 N at 2.15 Å and 3 B at 2.77 Å. The sheet bends by 0.2 Å across the cell.", "largest_moments_μB": ["W 4.61", "N 0.06"], "Bader_charges_e": ["W +0.75"], "one_electron_levels_in_the_gap_eV": {"HSE06": ["2.33: up, empty, 83% on W, 9% on N, 7% on B", "4.18 (×2): up, empty, 56% on W, 23% on B, 21% on N", "5.51: up, empty, 66% on B, 28% on N, 6% on W", "2.63: down, empty, 79% on W, 12% on N, 9% on B", "3.57 (×2): down, empty, 66% on W, 19% on B, 15% on N", "3.96: down, empty, 77% on W, 14% on B, 8% on N", "4.13 (×2): down, empty, 88% on W, 6% on B, 6% on N", "5.51 (×2): down, empty, 41% on W, 34% on B, 26% on N", "5.60: down, empty, 62% on B, 29% on N, 9% on W"], "r²SCAN+rVV10 with spin–orbit coupling": ["1.47: empty", "2.29: empty", "2.70: empty", "2.83: empty", "3.14 (×2): empty", "3.47: empty", "3.58: empty", "3.71: empty", "4.76: empty", "4.89 (×2): empty", "4.96 (×2): empty", "5.00: empty", "5.09 (×2): empty", "5.18 (×2): empty"]}, "charge_correction_eV": 0.98, "nearest_atoms": ["W 0.00 0.00 2.55", "N -0.01 0.00 0.41", "B 1.28 0.75 0.22", "B -0.01 -1.48 0.22", "B -1.29 0.75 0.22"]}, {"charge": 0, "method": "HSE06", "net_spin_μB": 6, "structure": "One W lies 3.36 Å from the sheet's middle plane, in line with a site of B along the normal, with 1 B at 3.36 Å. No covalent bond's length joins the W to the sheet.", "largest_moments_μB": ["W 5.80"], "Bader_charges_e": ["W +0.04"], "one_electron_levels_in_the_gap_eV": {"HSE06": ["0.74: up, filled, 91% on W, 6% on N", "1.78 (×2): up, filled, 98% on W", "1.81 (×3): up, filled, 96% on W", "5.41 (×2): up, empty, 65% on W, 18% on N, 17% on B", "5.62: up, empty, 39% on W, 31% on B, 30% on N", "4.37: down, empty, 77% on W, 12% on N, 11% on B"], "r²SCAN+rVV10 with spin–orbit coupling": ["0.48: filled", "1.53: filled", "1.68: filled", "1.94: filled", "2.07: filled", "2.38: filled", "4.27: empty", "4.56: empty", "4.88: empty", "4.96: empty", "5.04: empty"]}, "nearest_atoms": ["W 0.00 0.00 3.39", "B -0.10 0.07 0.03", "N 1.15 -0.65 0.02", "N -1.35 -0.65 0.02", "N -0.10 1.51 0.02"], "next_states_found": [{"higher_by_eV": {"HSE06": 0.0}, "net_spin_μB": 6, "structure": "One W lies 3.27 Å from the sheet's middle plane, with 1 N at 3.27 Å and 3 B at 3.45, 3.64 and 3.66 Å. No covalent bond's length joins the W to the sheet."}]}, {"charge": -1, "method": "HSE06", "net_spin_μB": 5, "structure": "One W lies 2.80 Å from the sheet's middle plane, in line with a site of B along the normal, with 1 B at 2.43 Å. The sheet bends by 0.4 Å across the cell.", "largest_moments_μB": ["W 4.72", "B 0.10"], "Bader_charges_e": ["W -0.30"], "one_electron_levels_in_the_gap_eV": {"HSE06": ["0.36 (×2): up, filled, 85% on N, 14% on B", "2.40: up, filled, 79% on W, 13% on N, 8% on B", "3.15: up, filled, 63% on W, 22% on B, 15% on N", "3.32 (×2): up, filled, 96% on W", "3.50 (×2): up, filled, 92% on W", "0.39 (×2): down, filled, 85% on N, 15% on B", "3.95: down, filled, 54% on W, 26% on B, 20% on N"], "r²SCAN+rVV10 with spin–orbit coupling": ["0.40 (×4): filled", "1.76: filled", "2.91: filled", "2.94: filled", "3.18: filled", "3.45: filled", "3.53 (×2): filled", "4.93: empty"]}, "charge_correction_eV": 1.02, "nearest_atoms": ["W 0.00 0.00 3.18", "B 0.00 0.00 0.75", "N 1.26 -0.73 0.37", "N 0.00 1.46 0.37", "N -1.27 -0.73 0.37"], "next_states_found": [{"higher_by_eV": {"HSE06": 0.21}, "net_spin_μB": 3, "structure": "One W lies 2.13 Å from the sheet's middle plane, in line with a site of N along the normal, with 1 N at 2.21 Å and 3 B at 2.31 (×2) and 2.83 Å. The sheet bends by 0.4 Å across the cell."}, {"higher_by_eV": {"HSE06": 0.64}, "net_spin_μB": 1, "structure": "One W lies 2.01 Å from the sheet's middle plane, in line with a site of N along the normal, with 1 N at 2.19 Å and 3 B at 2.31 (×2) and 2.45 Å. The sheet bends by 0.3 Å across the cell."}]}], "lowest_neutral_shapes_of_the_search": [{"method": "r²SCAN+rVV10, roughly, in the small cell", "above_the_lowest_eV": 0.0, "net_spin_μB": 6, "structure": "One W lies 2.75 Å from the sheet's middle plane, in line with a site of N along the normal, with 1 N at 2.74 Å and 3 B at 3.10 Å."}, {"method": "r²SCAN+rVV10, roughly, in the small cell", "above_the_lowest_eV": 0.41, "net_spin_μB": 4, "structure": "One W lies 2.23 Å from the sheet's middle plane, in line with a site of N along the normal, with 1 N at 2.16 Å and 3 B at 2.30 and 2.80 (×2) Å. The sheet bends by 0.2 Å across the cell."}, {"method": "r²SCAN+rVV10, roughly, in the small cell", "above_the_lowest_eV": 0.42, "net_spin_μB": 4, "structure": "One W lies 2.34 Å from the sheet's middle plane, in line with a site of N along the normal, with 1 N at 2.22 Å and 3 B at 2.74 Å."}, {"method": "r²SCAN+rVV10, roughly, in the small cell", "above_the_lowest_eV": 1.11, "net_spin_μB": 2, "structure": "One W lies 1.73 Å from the sheet's middle plane, in a hollow, with 3 B at 2.25 Å and 3 N at 2.30 Å."}], "run_times": ["r²SCAN+rVV10 single point in our DFT code (50 atoms): 9 s on 4 vCPUs (AMD EPYC).", "r²SCAN+rVV10 rough relaxations of the search, up to eight in turn, in our DFT code, 22 runs (51 atoms): 56 to 6,744 s each on 4 vCPUs (AMD EPYC, Intel Xeon).", "relaxations with a learned potential, and not DFT (51 atoms): 5 s on one shared H100.", "relaxations with the learned potential PET-MAD, and not DFT (51 atoms): 126 s on 16 vCPUs (AMD EPYC).", "r²SCAN+rVV10 single point in our DFT code, 5 runs (162 to 163 atoms): 28 to 155 s each on 16 vCPUs (AMD EPYC, Intel Xeon).", "r²SCAN+rVV10 relaxation in our DFT code, 9 runs (163 atoms): 131 to 1,366 s each on 16 vCPUs (AMD EPYC, Intel Xeon).", "HSE06 single point in our DFT code (162 atoms): 16 s on one H200.", "HSE06 relaxation in our DFT code, 5 runs (163 atoms): 16 to 38 s each on one H200.", "HSE06 relaxation in our DFT code, 7 runs (163 atoms): 861 to 2,840 s each on 16 vCPUs (AMD EPYC, AMD EPYC 9755).", "HSE06 search for a lower electronic state in our DFT code, 4 runs (163 atoms): 407 to 1,088 s each on 32 vCPUs (AMD EPYC 9755, Intel Xeon).", "r²SCAN+rVV10 search for a lower electronic state in our DFT code, 5 runs (163 atoms): 238 to 341 s each on 16 vCPUs (AMD EPYC 9755, Intel Xeon).", "screened hybrid single point in our DFT code (162 atoms): 33 s on one H200.", "screened hybrid single point with a search for a lower electronic state in our DFT code, 3 runs (163 atoms): 2,868 to 3,277 s each on 32 vCPUs (Intel Xeon).", "rev-vdW-DF2 single point in our DFT code (162 atoms): 27 s on 16 vCPUs (AMD EPYC).", "rev-vdW-DF2 relaxation with a search for a lower electronic state in our DFT code, 3 runs (163 atoms): 163 to 563 s each on 16 vCPUs (AMD EPYC, Intel Xeon).", "r²SCAN+rVV10 spin–orbit single point in our DFT code (162 atoms): 14 s on one H200.", "r²SCAN+rVV10 spin–orbit single point with a search for a lower electronic state in our DFT code, 3 runs (163 atoms): 379 to 585 s each on 32 vCPUs (AMD EPYC 9755, Intel Xeon)."]}